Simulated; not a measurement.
{"formula": "La2AlSn", "space_group": "P2_1/m", "property": "electric field gradients and quadrupole couplings", "method": {"name": "r²SCAN", "program": "dft", "known_error": "In our tests on 74 crystals, none a known magnet or with a U, 83 quadrupole couplings lay typically 10% from the measured ones, but small ones can be far off, and in four salts with nearly degenerate d orbitals Fe's Mössbauer splittings were mostly 1.6 to 3 times too large."}, "notes": ["The gradients are for atoms at rest. Vzz is the tensor's principal value of largest size. A coupling is the size of eQVzz/h, for the isotope's tabulated quadrupole moment Q (Stone, IAEA, INDC(NDS)-0833, 2021). A site's number counts its element's sites in the structure's order.", "Spin–orbit coupling is left out, which can move the gradients at and beside Sn. In our tests it moved some heavy elements' by next to nothing, and Bi's in Bi₂Se₃ by over half.", "The gradients are those of the magnetic state, whose order, uneven filling of the orbitals or slight distortion can give a site a gradient or an asymmetry that the structure's symmetry forbids. Where it makes a site's atoms differ, the largest is given. An NQR line leaves out the hyperfine field of that order, which would split it.", "The remaining notes are on the crystal's structure and ground state.", "r²SCAN can give a metal moments that are too large, or that the real one lacks, and can choose the wrong order."], "caution": "Some of these results are doubtful; see the notes after them.", "structure": {"cell": {"a": 6.404, "b": 4.394, "c": 9.293, "beta": 107.84}, "sites": [["La", "2e", 0.2046, 0.25, 0.4266], ["La", "2e", 0.7168, 0.25, 0.9329], ["Al", "2e", 0.1424, 0.25, 0.7858], ["Sn", "2e", 0.6381, 0.25, 0.2871]], "relaxed_in": "r²SCAN", "starting_structure": "a calculated one from the Alexandria database"}, "values": {"sites": {"La1": {"Vzz_1e21_V_per_m2": -3.32, "asymmetry": 0.15, "isotope": "139La", "quadrupole_coupling_size_MHz": 16.5, "highest_NQR_line_MHz": 3.53}, "La2": {"Vzz_1e21_V_per_m2": -2.96, "asymmetry": 0.32, "isotope": "139La", "quadrupole_coupling_size_MHz": 14.7, "highest_NQR_line_MHz": 3.12}, "Al": {"Vzz_1e21_V_per_m2": -1.87, "asymmetry": 0.86, "Vzz_axis": "at 89° to its shortest bond (to Sn)", "isotope": "27Al", "quadrupole_coupling_size_MHz": 6.64, "highest_NQR_line_MHz": 1.8}, "Sn": {"Vzz_1e21_V_per_m2": -6.38, "asymmetry": 0.96}}}, "ground_state": {"method": "r²SCAN", "program": "dft", "energy_above_hull_meV_per_atom": 36, "magnetic_order": "ferromagnetic", "kind_of_order_is_decided_in_this_method": false}, "notes_on_the_results": {"notes": ["By Löwdin's projections, Al's p orbital along the axis of Vzz holds 0.91 electrons, and the two across it 0.73 each on average. These counts move charge from anions to cations, so they compare only between sites with like neighbours, and to about 0.03 electron. In our tests an imbalance of under 0.2 electron followed the gradient poorly.", "At La1, La2 and Sn, a coarser mesh of k-points may change the gradient by up to a quarter, or by 0.04 × 10²¹ V/m² where it is small.", "Where the asymmetry is near 1, Vzz's sign and axis say little.", "The remaining notes are on the crystal's structure and ground state.", "The magnetic order is undecided, since the lowest states are too close to rank with confidence."]}, "run_times": {"this_property": ["r²SCAN single point with electric field gradients, 2 runs (8 atoms, spin-polarised): 76 s (768 k-points) and 1.9 min (1,650 k-points) on 16 vCPUs.", "r²SCAN single point (8 atoms, 360 k-points, spin-polarised): 37 s on 16 vCPUs (Intel Xeon).", "Together these used 60 vCPU-minutes."]}}